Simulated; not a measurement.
{"formula": "Cu15Ta3Nb2S20", "space_group": "P-42m", "property": "band gap", "method": {"name": "HSE06, without phonons or spin–orbit coupling, but for the values that name the coupling", "program": "dft", "known_error": "In our tests on nine compounds of Cu with an early transition metal, HSE06 was usually too wide, by 0.3 eV on average, and in two such oxides of Ag it was within 0.25."}, "notes": ["Whether the gap is direct is left open, since the calculated cell is nearly 5 copies of a smaller one, whose bands it folds together.", "The change that spin–orbit coupling makes to the gap is from HSE06 made self-consistent with it."], "structure": {"cell": {"a": 5.49, "c": 27.449}, "sites": [["Cu", "1a", 0, 0, 0], ["Cu", "2f", 0.5, 0, 0.5], ["Cu", "2g", 0, 0, 0.1996], ["Cu", "2g", 0, 0, 0.3999], ["Cu", "4m", 0, 0.5, 0.0999], ["Cu", "4m", 0, 0.5, 0.2999], ["Ta", "1c", 0, 0, 0.5], ["Ta", "2g", 0, 0, 0.2998], ["Nb", "2g", 0, 0, 0.0999], ["S", "4n", 0.2431, 0.2431, 0.0513], ["S", "4n", 0.2425, 0.2425, 0.2513], ["S", "4n", 0.2425, 0.2425, 0.4515], ["S", "4n", 0.2425, 0.2425, 0.6516], ["S", "4n", 0.243, 0.243, 0.8515]], "relaxed_in": "r²SCAN", "starting_structure": "a guess, made by putting other elements into another crystal's structure, and relaxing or resizing it with learned potentials"}, "values": {"band_gap_eV": 2.69, "gap_type": null, "least_direct_gap_eV": null, "band_gap_with_spin_orbit_eV": 2.66}, "ground_state": {"method": "r²SCAN", "program": "dft", "energy_above_hull_meV_per_atom": 0, "band_gap_eV": 1.88, "band_gap_with_spin_orbit_eV": 1.84, "magnetic_order": "none"}, "run_times": {"this_property": ["HSE06 single point with band energies, 2 runs (40 atoms): 48 s (9 k-points, bands at 3 k-points) and 87 s (16 k-points, bands at 5 k-points) on 32 vCPUs (AMD EPYC).", "HSE06+SOC single point with band energies (40 atoms, 9 k-points, bands at 3 k-points): 5.8 min on 32 vCPUs (AMD EPYC).", "Together these used 4.3 vCPU-hours."]}}